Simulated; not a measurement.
{"formula": "CsKCd2As2", "space_group": "P4mm", "property": "electric field gradients and quadrupole couplings", "method": {"name": "r²SCAN+rVV10", "program": "dft", "known_error": "In our tests on 74 crystals, 83 quadrupole couplings of various elements lay typically 10% from the measured ones, and within 25% four times in five, though small ones can be far off."}, "notes": ["The gradients are for atoms at rest. Vzz is the tensor's principal value of largest size. A coupling is the size of eQVzz/h, for the isotope's tabulated quadrupole moment Q (Stone, IAEA, INDC(NDS)-0833, 2021). A site's number counts its element's sites in the structure's order."], "caution": "Some of these results are doubtful; see the notes after them.", "values": {"sites": {"Cs": {"Vzz_1e21_V_per_m2": -2.77, "asymmetry": 0.0, "isotope": "133Cs", "quadrupole_coupling_size_MHz": 0.23, "highest_NQR_line_MHz": 0.049}, "K": {"Vzz_1e21_V_per_m2": 1.75, "asymmetry": 0.0, "isotope": "39K", "quadrupole_coupling_size_MHz": 2.55, "highest_NQR_line_MHz": 1.28}, "Cd": {"Vzz_1e21_V_per_m2": 0.95, "asymmetry": 0.88}, "As1": {"Vzz_1e21_V_per_m2": 0.38, "asymmetry": 0.0, "Vzz_axis": "along c", "isotope": "75As", "quadrupole_coupling_size_MHz": 2.84, "highest_NQR_line_MHz": 1.42}, "As2": {"Vzz_1e21_V_per_m2": 2.31, "asymmetry": 0.0, "Vzz_axis": "along c", "isotope": "75As", "quadrupole_coupling_size_MHz": 17.4, "highest_NQR_line_MHz": 8.68}}}, "structure": {"cell": {"a": 4.583, "c": 8.431}, "sites": [["Cs", "1a", 0, 0, 0], ["K", "1b", 0.5, 0.5, 0.3104], ["Cd", "2c", 0.5, 0, 0.6345], ["As", "1a", 0, 0, 0.4402], ["As", "1b", 0.5, 0.5, 0.8219]], "relaxed_in": "r²SCAN+rVV10", "starting_structure": "a calculated one from the Open Quantum Materials Database"}, "ground_state": {"method": "r²SCAN+rVV10", "program": "dft", "energy_above_hull_meV_per_atom": 15, "magnetic_order": "none"}, "notes_on_the_results": {"notes": ["By Löwdin's projections, As1's p orbital along the axis of Vzz holds 1.51 electrons, and the two across it 1.55 each on average; As2's p orbital along the axis of Vzz holds 1.48 electrons, and the two across it 1.43 each on average. These counts move charge from anions to cations, so they compare only between sites with like neighbours, and to about 0.03 electron. In our tests an imbalance of under 0.2 electron followed the gradient poorly.", "Where the asymmetry is near 1, Vzz's sign and axis say little.", "The remaining notes are on the crystal's structure and ground state.", "At its size, the gap in r²SCAN+rVV10 is typically 20 to 40% too narrow, by our tests, and can be under half the real one."]}, "run_times": {"this_property": ["r²SCAN+rVV10 single point with electric field gradients (6 atoms, 192 k-points): 23 s on 4 vCPUs (Intel Xeon).", "r²SCAN+rVV10 single point (6 atoms, 192 k-points): 35 s on 4 vCPUs (Intel Xeon).", "Together these used 3.9 vCPU-minutes."]}}